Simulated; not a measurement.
{"formula": "HfMnP", "space_group": "Pnma", "property": "plasma frequency and Fermi velocity", "method": {"name": "r²SCAN", "program": "The DFT code and BoltzTraP2 26.3.1", "known_error": "In our tests on 28 metals, its plasma frequencies missed the measured ones by 13% in the median and were mostly too high, most of all in the magnets Fe and FeSn, at 1.7 and 2.6 times the measured."}, "notes": ["BoltzTraP2 interpolated the bands from 1400 irreducible k-points. The sums over the Fermi surface are at 300 K, without spin–orbit coupling. The plasma frequency is Drude's, unscreened. All electrons are taken to have one mean free path λ, which isn't calculated. Correlations that make electrons heavier are left out.", "These are the figures of the magnetic order that is given, and can change much with that order.", "The remaining notes are on the crystal's structure and ground state.", "r²SCAN can give a metal moments that are too large, or that the real one lacks, and can choose the wrong order."], "caution": "The crystal's structure or ground state is in some doubt; see the notes after the results.", "values": {"plasma_frequency_eV": 2.09, "rms_fermi_velocity_1e5_m_per_s": 3.38, "resistivity_times_mean_free_path_1e-16_ohm_m2": 40.5, "lowest_plasma_frequency_eV": 1.67, "highest_plasma_frequency_eV": 2.36, "resistivity_times_mean_free_path_along_best_axis_1e-16_ohm_m2": 31.4, "resistivity_times_mean_free_path_along_worst_axis_1e-16_ohm_m2": 60.6, "spin_polarisation_of_current_percent": -35}, "structure": {"cell": {"a": 6.377, "b": 3.584, "c": 7.513}, "sites": [["Hf", "4c", 0.0349, 0.25, 0.1748], ["Mn", "4c", 0.135, 0.25, 0.56], ["P", "4c", 0.2633, 0.25, 0.8703]], "relaxed_in": "r²SCAN", "starting_structure": "a calculated one from the Materials Project"}, "ground_state": {"method": "r²SCAN", "program": "dft", "energy_above_hull_meV_per_atom": 0, "magnetic_order": "ferromagnetic"}, "notes_on_the_results": {"notes": ["The plasma frequency is 2.36 eV along b, 2.18 along c and 1.67 along a, with a root mean square of 2.09.", "The resistivity times λ is 31.4 × 10⁻¹⁶ Ω m² along b, 39.0 along c and 60.6 along a, with a harmonic mean of 40.5.", "The mean plasma frequency is 1.19 eV for the majority spin and 1.72 eV for the minority spin, which add in squares. In these sums the two spins have 0.05 and 0.16 states per eV and atom, with root-mean-square velocities of 3.80 and 3.23 × 10⁵ m/s. With one relaxation time, the current's spin polarisation is 35%, in favour of the minority spin.", "The remaining notes are on the crystal's structure and ground state.", "Learned potentials relaxed some other structures of this formula and put them higher, and DFT didn't calculate them, so one may still be lower."]}, "run_times": {"this_property": ["r²SCAN single point with band energies, 9 runs (12 atoms, 540 k-points, spin-polarised): from 29 s (bands at 84 k-points) to 53 s (bands at 467 k-points) on 16 vCPUs (AMD EPYC), summing to 6.4 min.", "BoltzTraP2, band interpolation and Boltzmann transport, 4 runs (12 atoms): from 5 s (12 bands, 84 irreducible k-points) to 14 s (14 bands, 1,400 irreducible k-points) on 4 vCPUs (AMD EPYC), summing to 31 s.", "Together these used 1.8 vCPU-hours."]}}